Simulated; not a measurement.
{"formula": "Ba2MgReO6", "space_group": "Fm-3m", "property": "a calculation that gave no result", "of": {"calculation": "magnetocrystalline anisotropy", "settings": {"functional": "r2SCAN", "self-consistent": false}}, "method": {"name": "magnetocrystalline anisotropy, for the crystal as relaxed in r²SCAN", "program": "dft"}, "notes": ["The remaining notes are on the crystal's structure and ground state.", "Without a U, r²SCAN can turn an insulating oxide or halide with moments into a metal.", "The magnetic orders were compared without spin–orbit coupling, which is strong on Re, and can change which is lowest.", "r²SCAN can give a metal moments that are too large, or that the real one lacks, and can choose the wrong order."], "caution": "The crystal's structure or ground state is in some doubt; see the notes after the results.", "structure": {"cell": {"a": 8.084}, "sites": [["Ba", "8c", 0.25, 0.25, 0.25], ["Mg", "4a", 0, 0, 0], ["Re", "4b", 0.5, 0.5, 0.5], ["O", "24e", 0.2616, 0, 0]], "relaxed_in": "r²SCAN", "starting_structure": "a measured one from the Crystallography Open Database"}, "ground_state": {"method": "r²SCAN", "program": "dft", "energy_above_hull_meV_per_atom": 0, "magnetic_order": "ferromagnetic"}, "notes_on_the_results": {"notes": ["No orbital moments are given, since the spins' response to spin–orbit coupling could not be solved. By its cubic symmetry the crystal has no anisotropy of second order.", "The remaining notes are on the crystal's structure and ground state.", "The Re ions lie on a symmetry axis and, by a rough count from the net moment, may have their d level partly filled. Uniform strains that split it led to no clearly lower state, but no run started from a Jahn–Teller distortion that alternates from ion to ion. So r²SCAN could have missed a gap that needs such a distortion, or an order of the orbitals or charges."]}, "run_times": {"this_calculation": ["r²SCAN single point with force-theorem magnetic anisotropy, stopped by an error (10 atoms, 7×7×7 k-mesh, spin-polarised): 14 s on 16 vCPUs (AMD EPYC)."]}}